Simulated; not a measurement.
{"formula": "Hf3SiO8", "space_group": "I-42m", "property": "point defect", "of": {"defect": "interstitial H"}, "method": {"name": "DD-RSH-CAM supercell at one k-point, with the atoms held where r²SCAN left them after a search in PBEsol, and corrected for its size", "program": "VASP 6.6.1, with our DFT code for the band gap and the permittivities, and pydefect 0.10.1 for the correction", "known_error": "Hydrogen's levels were 0.13 eV from measured ones on average in eight semiconductors, though in wide gaps it came out deep where a shallow state is also seen."}, "notes": ["Charges from +1 to −1 were calculated, in a supercell of 96 atoms whose images lie 9.9 Å apart. There, at one mean-value k-point, away from Γ, VASP relaxed twelve defect structures with PBEsol, and then, with r²SCAN, the best at each charge that the defect held. A relaxation stops, often at its first step in the second functional, once it is predicted to gain under 4 meV more in the first or 8 meV in the second, and that gain is counted. One that runs out of steps may have up to 50 meV left. The size correction (after Kumagai and Oba) uses a static permittivity of 15 to 22 by axis.", "VASP then ran DD-RSH-CAM on four of the defect's structures and on the perfect cell, with the atoms held. Those are the states that were stable in r²SCAN or might become so, and the hybrid hasn't tested any other charge. The valence-band top is the perfect cell's highest level, moved by r²SCAN's step from its k-point to the true top, and the gap of 7.5 eV is DD-RSH-CAM's by our DFT code. These values leave out spin–orbit coupling, which hardly changes the ground state's gap. DD-RSH-CAM's share of exact exchange falls from 100% at short range to 23% at long range, which is the inverse of the crystal's electronic permittivity, and is half way between at 0.3 Å. Where a band edge is made of d levels whose shell isn't full, DD-RSH-CAM's gap can be far too wide: by 1 to 3 eV in the monoxides from MnO to NiO (Liu et al., 2020, J. Phys.: Condens. Matter 32, 015502). In our tests it is 0.7 eV too wide in TiO₂, whose shell is empty, and in LiCoO₂, whose cobalt has no moment, it is 6.5 eV where HSE06 gives 4.2.", "Only its likeliest places were calculated, so a lower one may have been missed. Only the nearest neighbours are listed, so longer bonds may be left out.", "The remaining notes are on the crystal's structure and ground state.", "The gap in r²SCAN is typically 20 to 30% too narrow, by our tests."], "structure": {"cell": {"a": 4.934, "c": 10.405}, "sites": [["Hf", "2a", 0, 0, 0], ["Hf", "4d", 0, 0.5, 0.25], ["Si", "2b", 0, 0, 0.5], ["O", "8i", 0.19, 0.19, 0.1614], ["O", "8i", 0.2026, 0.2026, 0.4162]], "relaxed_in": "r²SCAN", "starting_structure": "an ordered model of a disordered alloy, made by putting other elements into a structure from the Materials Project or the Crystallography Open Database and relaxing it with the learned potential PET-OMat"}, "values": {"host_band_gap_eV": 7.52, "stable_charges": [1, -1], "transition_levels": [{"charges": "+1/-1", "above_valence_band_eV": 5.06, "below_conduction_band_eV": 2.45}]}, "ground_state": {"method": "r²SCAN", "program": "our DFT code", "energy_above_hull_meV_per_atom": 58, "magnetic_order": "none"}, "notes_on_the_results": {"notes": ["As the Fermi level rises through the gap, the defect's charge goes from +1 to −1. (+1/−1) lies 5.06 eV above the valence-band top and 2.45 eV below the conduction-band bottom. It takes more than one electron at once (negative U), and there the charge 0 lies 1.45 eV higher.", "Counting from the valence-band top, the study from r²SCAN's energies, in HSE06's gap of 6.3 eV, has (+1/−1) at 4.19 eV. That puts (+1/−1) 2.13 eV below HSE06's conduction-band bottom.", "At a charge of +1, it has 1 O at 1.01 Å. At a charge of −1, it has 2 Hf at 1.83 Å and 5 O at 2.06 to 2.20 Å."]}, "run_times": {"this_property": ["Our DFT code, r²SCAN DFPT permittivity and Born charges with their ground state (12 atoms, 75 k-points, further k-points of its own for the field's response): 8 s on 4 vCPUs (AMD EPYC).", "Our DFT code, RPA@r²SCAN dielectric matrix at one q-point with its ground state (12 atoms, 9 k-points, 1,137 empty bands, 150 eV screening cutoff): 31 s on 16 vCPUs (AMD EPYC).", "Our DFT code, DD-RSH-CAM single point (12 atoms, 75 k-points): 32 s on 16 vCPUs (AMD EPYC).", "Our DFT code, DD-RSH-CAM's screened stand-in single point with band energies (12 atoms, 75 k-points, bands at 5 k-points): 54 s on 16 vCPUs (AMD EPYC).", "Our DFT code, HSE06 single point with band energies (12 atoms, 75 k-points, bands at 5 k-points): 48 s on 16 vCPUs (AMD EPYC).", "Our DFT code, r²SCAN single point with band energies (12 atoms, 147 k-points, bands at 4 k-points): 10 s on 4 vCPUs (AMD EPYC).", "Our DFT code, r²SCAN DFPT Γ-point phonons, permittivity and Born charges with their ground state (12 atoms, 75 k-points, further k-points of its own for the field's response): 17 s on 16 vCPUs (AMD EPYC).", "pydefect, finite-size charge corrections, 22 runs: 2 to 3 s each on 4 vCPUs, summing to 50 s.", "Its runs, timed or not, include those on the perfect crystal, and the semilocal search for the defect's structures."]}}